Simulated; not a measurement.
{"material": "amorphous Si₀.₇Al₀.₃O₁.₅₉N₀.₁₈ on GaN", "family": "amorphous insulators on GaN and silicon carbide", "design": {"channel": "GaN", "host": "Si", "guest": "Al", "share": 0.3, "nitrogen": 0.1}, "what": "one cell of amorphous Si₀.₇Al₀.₃O₁.₅₉N₀.₁₈", "formula": "Al13N7O69Si30", "method": "Quenched from the melt with the learned potential PET-MAD, which also gave the vibrations, and relaxed with its cell in r²SCAN (our DFT code). The gap with vibrations is from one snapshot, so its difference from the gap at rest is noisy. A gap is at Γ. It passes over one filled level for every 20 anions, and up to as many empty ones that are spread over fewer than ten atoms. The optical permittivity is from r²SCAN in VASP.", "check_against_measurements": {"summary": "Barriers for holes were compared with 18 photoemission values from three groups, mostly of simple oxides on GaN. A change of insulator within one group's values was 0.63 eV off, against 1.03 eV for predicting no change, but among the metal oxides alone it was hardly better than predicting no change. Barriers for electrons failed the same check (1.6 eV off, no better than no change), and oxynitrides, the interface's own dipole and the other properties are unchecked.", "properties": {"barrier for holes": {"bar": "missed, with an error in a change of 0.63 eV, where 0.5 was allowed and predicting no change gives 1.03", "least_change_taken_as_resolved": "0.65 eV"}}, "failed": {"barrier for electrons": "an error in a change of 1.63 eV, against a bar of 0.50 and 1.60 for predicting no change"}}, "known_limit": "Against 12 measured cases on GaN and SiC, ten of this method's conduction edges were within about 0.8 eV, as often high as low. MgO's was about 3 eV too low, and that of an oxide of Al and Ti 1.5 eV too high. So a change in the barrier for electrons between insulators was no better than predicting none.", "caveats": ["By our own rule, a cell is partly crystallised if its cations' strongest Bragg peak is over half a perfect crystal's. Glassy ones have 0.15 to 0.4 of it, and some lie between.", "The hybrid's gaps of these glasses can miss those of real films by about 2 eV either way. Silica's is 9.9 eV against a measured 8.9 (Afanas'ev and Stesmans, 2000), and MgO's barriers on GaN are 2.3 eV for holes and 0.1 for electrons, against a measured 1.2 and 2.8 (Supardan and colleagues, 2019)."], "quench_ps": 13.8, "partly_crystallised": false, "density_g_cm3": 2.419, "optical_permittivity_zz": 2.354, "gap_ev": {"r2scan": 4.989, "hse06": 6.075, "dielectric_dependent_pbe0": 8.585, "dielectric_dependent_pbe0_with_vibrations": 8.28}, "cations": {"Al": {"anions_around": 4.385, "median_bond_angstrom": 1.798}, "Si": {"anions_around": 4.0, "median_bond_angstrom": 1.623}}, "largest_force_left_ev_angstrom": 0.054, "structure_from_learned_potential": {"lattice_angstrom": [[11.754, 0.0, 0.0], [0.0, 11.754, 0.0], [0.0, 0.0, 11.754]], "sites_fractional": [["O", 0.3751, 0.4733, 0.2264], ["O", 0.3253, 0.024, 0.5596], ["O", 0.2293, 0.3798, 0.3787], ["O", 0.7485, 0.4553, 0.9048], ["Al", 0.352, 0.6115, 0.269], ["O", 0.3581, 0.2311, 0.8919], ["Si", 0.2662, 0.4869, 0.6999], ["O", 0.6642, 0.0552, 0.224], ["Al", 0.6547, 0.1424, 0.102], ["N", 0.2138, 0.8534, 0.6492], ["O", 0.2522, 0.6729, 0.3495], ["O", 0.5681, 0.564, 0.8288], ["Si", 0.6563, 0.461, 0.8066], ["O", 0.9194, 0.6075, 0.8609], ["Si", 0.6361, 0.8072, 0.692], ["O", 0.3454, 0.9265, 0.8345], ["Si", 0.5539, 0.2458, 0.4934], ["Al", 0.1005, 0.9383, 0.5627], ["Al", 0.4, 0.0176, 0.1334], ["Al", 0.2175, 0.9637, 0.7745], ["Si", 0.5601, 0.0442, 0.3158], ["O", 0.0642, 0.6872, 0.4724], ["Si", 0.0035, 0.182, 0.5041], ["Si", 0.1092, 0.3583, 0.3128], ["O", 0.9993, 0.8287, 0.0422], ["Si", 0.3549, 0.7722, 0.055], ["Si", 0.3852, 0.1934, 0.0195], ["O", 0.1271, 0.307, 0.1846], ["Al", 0.8779, 0.7292, 0.7921], ["O", 0.5879, 0.3393, 0.7995], ["O", 0.9179, 0.3371, 0.8162], ["Si", 0.5765, 0.0439, 0.9318], ["O", 0.628, 0.4772, 0.2512], ["O", 0.8837, 0.8941, 0.8234], ["O", 0.4492, 0.3219, 0.4431], ["O", 0.4338, 0.0595, 0.2709], ["Si", 0.7148, 0.6841, 0.4803], ["Al", 0.1416, 0.7223, 0.716], ["N", 0.5068, 0.1091, 0.0417], ["O", 0.0592, 0.9821, 0.7037], ["O", 0.4838, 0.643, 0.3466], ["O", 0.1762, 0.5873, 0.6826], ["Si", 0.9545, 0.7803, 0.1664], ["Si", 0.9885, 0.9847, 0.8188], ["N", 0.6815, 0.7131, 0.3423], ["O", 0.5344, 0.2066, 0.6245], ["O", 0.8001, 0.3387, 0.3131], ["N", 0.0208, 0.2903, 0.4126], ["O", 0.2268, 0.8294, 0.0412], ["O", 0.5774, 0.9046, 0.3384], ["O", 0.5062, 0.7863, 0.7326], ["Si", 0.321, 0.3598, 0.4816], ["Si", 0.4428, 0.582, 0.8885], ["O", 0.6668, 0.324, 0.5047], ["O", 0.1195, 0.0994, 0.5344], ["O", 0.1909, 0.89, 0.4413], ["O", 0.8157, 0.4717, 0.141], ["O", 0.4028, 0.3046, 0.0976], ["N", 0.4115, 0.7229, 0.9267], ["O", 0.9551, 0.6418, 0.1471], ["Si", 0.8643, 0.9795, 0.4927], ["Si", 0.3652, 0.4369, 0.0961], ["O", 0.0448, 0.8088, 0.2641], ["N", 0.6595, 0.5505, 0.4745], ["Si", 0.6111, 0.5811, 0.3378], ["O", 0.7065, 0.0704, 0.9736], ["Al", 0.7788, 0.0141, 0.7527], ["O", 0.211, 0.3697, 0.7443], ["O", 0.2261, 0.1223, 0.7365], ["O", 0.5503, 0.9111, 0.9132], ["O", 0.746, 0.1858, 0.7353], ["O", 0.3465, 0.6679, 0.1361], ["O", 0.1012, 0.9684, 0.9033], ["O", 0.6277, 0.7717, 0.5499], ["O", 0.8584, 0.436, 0.501], ["O", 0.8296, 0.8321, 0.1881], ["Si", 0.3002, 0.8862, 0.5334], ["Si", 0.9471, 0.5076, 0.1597], ["Si", 0.9102, 0.3848, 0.3827], ["Si", 0.114, 0.836, 0.9697], ["O", 0.5538, 0.1133, 0.8152], ["O", 0.0044, 0.4406, 0.0431], ["Al", 0.5253, 0.7838, 0.4129], ["Si", 0.1266, 0.359, 0.0534], ["O", 0.4412, 0.5027, 0.0009], ["Al", 0.7255, 0.8593, 0.2882], ["O", 0.3249, 0.4611, 0.5734], ["Al", 0.2264, 0.2578, 0.8365], ["O", 0.95, 0.2217, 0.6259], ["O", 0.6816, 0.284, 0.1324], ["O", 0.4247, 0.8761, 0.1098], ["Al", 0.1406, 0.7594, 0.3644], ["Si", 0.6021, 0.2168, 0.7434], ["O", 0.719, 0.4661, 0.6791], ["Si", 0.9651, 0.7392, 0.5418], ["O", 0.1279, 0.2709, 0.95], ["N", 0.9992, 0.4588, 0.2887], ["O", 0.78, 0.9198, 0.4108], ["O", 0.9286, 0.0877, 0.4377], ["O", 0.5811, 0.1321, 0.4209], ["O", 0.1211, 0.7613, 0.8567], ["O", 0.8378, 0.0132, 0.6186], ["Si", 0.8855, 0.2266, 0.7485], ["O", 0.2947, 0.1028, 0.0725], ["O", 0.2769, 0.2485, 0.5502], ["O", 0.7397, 0.7306, 0.7376], ["Si", 0.4503, 0.839, 0.8488], ["O", 0.4095, 0.8245, 0.4908], ["Si", 0.7245, 0.4422, 0.5436], ["Al", 0.8945, 0.467, 0.8937], ["O", 0.6608, 0.9381, 0.7165], ["O", 0.9123, 0.1028, 0.8195], ["O", 0.9697, 0.8805, 0.5117], ["Si", 0.7267, 0.3878, 0.2051], ["O", 0.9877, 0.7358, 0.6784], ["O", 0.8415, 0.6914, 0.5226], ["O", 0.3578, 0.534, 0.7915], ["O", 0.2325, 0.446, 0.0485], ["Si", 0.2463, 0.1292, 0.5979]]}, "structure_after_r2scan": {"lattice_angstrom": [[12.207, 0.38, 0.24], [0.38, 11.856, -0.352], [0.24, -0.352, 11.386]], "sites_fractional": [["O", 0.3845, 0.4898, 0.2375], ["O", 0.2558, 0.9992, 0.6102], ["O", 0.2094, 0.3785, 0.4162], ["O", 0.7143, 0.4912, 0.9032], ["Al", 0.3761, 0.6304, 0.2752], ["O", 0.359, 0.2328, 0.8947], ["Si", 0.2519, 0.4797, 0.7251], ["O", 0.6766, 0.0634, 0.2037], ["Al", 0.6634, 0.1416, 0.0786], ["N", 0.2186, 0.7935, 0.6111], ["O", 0.2783, 0.685, 0.3882], ["O", 0.5311, 0.564, 0.8145], ["Si", 0.6284, 0.4666, 0.8057], ["O", 0.9026, 0.6048, 0.86], ["Si", 0.6434, 0.8086, 0.6946], ["O", 0.3437, 0.9153, 0.8144], ["Si", 0.5485, 0.2575, 0.484], ["Al", 0.1249, 0.9386, 0.5508], ["Al", 0.4116, 0.0407, 0.1382], ["Al", 0.2308, 0.9028, 0.7337], ["Si", 0.5814, 0.0553, 0.3065], ["O", 0.0671, 0.6828, 0.4436], ["Si", 0.9873, 0.1803, 0.511], ["Si", 0.1009, 0.3567, 0.3404], ["O", 0.0111, 0.7692, 0.0169], ["Si", 0.3361, 0.7951, 0.0681], ["Si", 0.4054, 0.2096, 0.0202], ["O", 0.1439, 0.3059, 0.2123], ["Al", 0.8765, 0.7259, 0.786], ["O", 0.582, 0.3421, 0.8237], ["O", 0.8867, 0.3364, 0.8438], ["Si", 0.5735, 0.0388, 0.9063], ["O", 0.6616, 0.4905, 0.2198], ["O", 0.8876, 0.8892, 0.82], ["O", 0.428, 0.2992, 0.4419], ["O", 0.4575, 0.0738, 0.2754], ["Si", 0.7321, 0.6963, 0.4689], ["Al", 0.1367, 0.7018, 0.6992], ["N", 0.5199, 0.1129, 0.0316], ["O", 0.0788, 0.9567, 0.7131], ["O", 0.5103, 0.6606, 0.3226], ["O", 0.1534, 0.561, 0.6838], ["Si", 0.9592, 0.7626, 0.1511], ["Si", 0.9886, 0.9784, 0.8221], ["N", 0.6994, 0.7222, 0.3276], ["O", 0.552, 0.236, 0.6218], ["O", 0.8084, 0.3363, 0.2893], ["N", 0.0076, 0.2826, 0.4184], ["O", 0.2127, 0.846, 0.0422], ["O", 0.6031, 0.9181, 0.3308], ["O", 0.5201, 0.7791, 0.734], ["Si", 0.3072, 0.3376, 0.5024], ["Si", 0.4201, 0.5937, 0.8957], ["O", 0.6292, 0.3576, 0.4633], ["O", 0.0994, 0.1008, 0.5391], ["O", 0.1972, 0.8779, 0.4143], ["O", 0.8508, 0.4448, 0.102], ["O", 0.4514, 0.3204, 0.0886], ["N", 0.4046, 0.7352, 0.9396], ["O", 0.9257, 0.6342, 0.1718], ["Si", 0.8719, 0.9763, 0.5012], ["Si", 0.3823, 0.4402, 0.1039], ["O", 0.0579, 0.79, 0.2354], ["N", 0.6762, 0.5681, 0.4587], ["Si", 0.6364, 0.5944, 0.3168], ["O", 0.7068, 0.0526, 0.9335], ["Al", 0.7792, 0.0065, 0.7802], ["O", 0.2061, 0.3777, 0.7879], ["O", 0.175, 0.1559, 0.7587], ["O", 0.5301, 0.9152, 0.9161], ["O", 0.7407, 0.1911, 0.7468], ["O", 0.319, 0.7061, 0.1667], ["O", 0.0561, 0.9655, 0.9396], ["O", 0.6407, 0.7888, 0.5435], ["O", 0.8322, 0.4131, 0.5044], ["O", 0.8481, 0.8428, 0.1723], ["Si", 0.2937, 0.7967, 0.4829], ["Si", 0.9577, 0.5015, 0.1711], ["Si", 0.8993, 0.3738, 0.3821], ["Si", 0.1093, 0.8382, 0.9636], ["O", 0.5483, 0.1182, 0.7986], ["O", 0.0568, 0.4629, 0.0795], ["Al", 0.5476, 0.8026, 0.4036], ["Si", 0.1486, 0.3562, 0.0823], ["O", 0.4318, 0.5259, 0.0135], ["Al", 0.7471, 0.8616, 0.2827], ["O", 0.325, 0.434, 0.6041], ["Al", 0.2219, 0.2561, 0.8598], ["O", 0.9335, 0.227, 0.6378], ["O", 0.7051, 0.2794, 0.0989], ["O", 0.4002, 0.8986, 0.1195], ["Al", 0.1443, 0.7526, 0.3406], ["Si", 0.6041, 0.2245, 0.7471], ["O", 0.6823, 0.4596, 0.6704], ["Si", 0.9749, 0.7434, 0.5286], ["O", 0.1317, 0.2632, 0.9816], ["N", 0.988, 0.455, 0.3083], ["O", 0.8, 0.9125, 0.4116], ["O", 0.9153, 0.0882, 0.4454], ["O", 0.6017, 0.1415, 0.4176], ["O", 0.1516, 0.7876, 0.8311], ["O", 0.8326, 0.0021, 0.6326], ["Si", 0.8707, 0.2246, 0.7649], ["O", 0.318, 0.1442, 0.0972], ["O", 0.2697, 0.2222, 0.5575], ["O", 0.7464, 0.7265, 0.726], ["Si", 0.4465, 0.8355, 0.8486], ["O", 0.4178, 0.8301, 0.4703], ["Si", 0.7016, 0.4481, 0.5298], ["Al", 0.8543, 0.4779, 0.8993], ["O", 0.664, 0.9348, 0.7399], ["O", 0.9098, 0.0987, 0.822], ["O", 0.9869, 0.8839, 0.5114], ["Si", 0.7505, 0.3827, 0.1733], ["O", 0.9896, 0.726, 0.6693], ["O", 0.8551, 0.7037, 0.5052], ["O", 0.3227, 0.5578, 0.8127], ["O", 0.2596, 0.4205, 0.0648], ["Si", 0.2084, 0.1304, 0.6249]]}, "run_times": ["r²SCAN and HSE06 on the channel's crystal in our DFT code (4 atoms): 11 s on 16 vCPUs (Intel Xeon).", "melt, quench and vibrations of the glass with PET-MAD, 6 runs (119 atoms): 1,341 to 2,160 s each on 4 vCPUs (AMD EPYC, Intel Xeon).", "r²SCAN relaxation of the glass in our DFT code, 6 runs (119 atoms): 107 to 405 s each on 16 vCPUs (AMD EPYC, Intel Xeon).", "levels of the glass in our DFT code, once with HSE06 and twice with dielectric-dependent PBE0, 6 runs (119 atoms): 224 to 442 s each on 16 vCPUs (AMD EPYC, Intel Xeon).", "melt and quench of the insulator on the channel with PET-MAD, 10 runs (303 atoms): 1,388 to 3,026 s each on 16 vCPUs (AMD EPYC).", "r²SCAN relaxation of the stack in our DFT code, 10 runs (393 atoms): 323 to 1,605 s each on 16 vCPUs (Intel Xeon)."]}